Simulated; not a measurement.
{"formula": "MnRuRhSn", "space_group": "F-43m", "property": "optical response and colour of a metal", "method": {"name": "r²SCAN", "program": "dft", "known_error": "In our tests on 21 metals, its reflectance near 633 nm missed the measured one by 4 percentage points in the median, but by 19 to 28 in copper, TiN and AuAl₂, and in an earlier test by 38 in VN."}, "notes": ["The spectrum is that of independent particles, without local fields or spin–orbit coupling. The free electrons' damping isn't calculated, but taken as 0.1 eV. The transitions between bands are smeared by 0.1 eV, and their lifetimes, which would smooth peaks and dips, are left out.", "A reflectance is a flat surface's at normal incidence, and the colour is that of its mirror reflection in daylight. They and ε are means over polarisations. The film is free-standing and has that mean ε, and the sunlight is AM1.5G. The sphere is far smaller than the wavelength, and a value for a range is a mean over photon energy. The dip is the lowest clear local minimum from 390 to 750 nm, and its place is only rough.", "These are the figures of the magnetic order that is given, and can change much with that order. The plasma energy and colour can be far off if the moments are false. Its magnetic order, with its orbitals, has less symmetry than the structure, and so adds to any difference between polarisations. Domains, or warmth, would average that part out.", "The lowest plasmon is taken as the first energy at which ε₁ rises through zero with an ε₂ under 2, or under 5 if that zero is sharp. The strongest peak of energy loss can lie far higher. Over 8 eV ε₁ often grazes zero, so the plasmon can be many eV wide, and another zero could have counted. Its energy hasn't been tested against measurement.", "The remaining notes are on the crystal's structure and ground state.", "r²SCAN can give a metal moments that are too large, or that the real one lacks, and can choose the wrong order."], "caution": "The crystal's structure or ground state is in some doubt; see the notes after the results.", "structure": {"cell": {"a": 6.235}, "sites": [["Mn", "4a", 0, 0, 0], ["Ru", "4c", 0.25, 0.25, 0.25], ["Rh", "4d", 0.75, 0.75, 0.75], ["Sn", "4b", 0.5, 0.5, 0.5]], "relaxed_in": "r²SCAN", "starting_structure": "a calculated one from the Alexandria database"}, "values": {"unscreened_plasma_energy_of_free_electrons_eV": 3.95, "polarisation_of_plasmon_and_onset": "in the direction in which the crystal conducts best", "lowest_plasmon_eV": 18.09, "interband_onset_eV": null, "reflectance_percent": {"450 nm": 50, "550 nm": 47, "633 nm": 47, "650 nm": 47}, "permittivity_at_633_nm": {"ε1": 7.7, "ε2": 18}, "dip_in_reflectance": {"wavelength_nm": 580, "reflectance_percent": 46}, "interband_ε2": {"0.5 eV": 23, "0.75 eV": 23, "1 eV": 24, "1.25 eV": 19, "1.5 eV": 18, "2 eV": 18, "3 eV": 17, "5 eV": 8.7}, "colour_CIELAB": {"L*": 74, "a*": 0, "b*": -2, "C*": 2}, "sunlight_absorbed_by_an_opaque_piece_percent": 49, "daylight_through_a_10_nm_film_percent": 24, "width_of_hyperbolic_range_eV": null, "absorption_of_a_small_sphere_in_water_um2_per_um3": {"400 to 700 nm": 11, "700 to 1350 nm": 5.9}, "mean_interband_ε2_from_800_to_2500_nm": 21}, "ground_state": {"method": "r²SCAN", "program": "dft", "energy_above_hull_meV_per_atom": 11, "magnetic_order": "antiferromagnetic"}, "notes_on_the_results": {"notes": ["The free electrons' plasma energy is 3.95 eV (4.2 at 36° from c, 4.2 at 41° from a and 3.3 at 55° from c). The plasmon is given for light polarised in the direction in which the crystal conducts best. That polarisation's ε₁ first rises through zero at 1.20 eV, but with an ε₂ of 20 that is too damped to count as a plasmon. The lowest zero that is sharp, or has little loss, is the plasmon at 18.09 eV.", "For light polarised in the direction in which the crystal conducts best, the ε₂ of the transitions between bands is already over 1 at 0.3 eV, the lowest energy that is looked at, so no onset is given. A clear window, in which it stays under 1 just above the plasmon, is looked for only where the plasmon lies under 5 eV.", "The absorption of a small sphere of it in water has no strong, clear peak between 0.5 and 5 eV, but rises to 52 μm² per μm³ by 5 eV. The sphere's plasmon needs ε₁ near −3.5 and a small ε₂.", "From 0.67 eV to 1.19 eV, ε₁ is negative for one polarisation and positive for another, and that is the widest of several such stretches. But to count as hyperbolic it has to be larger in size than ε₂ in both, and no such range is 0.05 eV wide. Within that stretch it comes nearest at 0.75 eV, where ε is −8.1 + 30i at 45° from b and 5.3 + 21i at 55° from c.", "The order of its spins splits polarisations that the structure makes alike, so its contrast between polarisations and any hyperbolic range may owe something to that order, and aren't given as values.", "The remaining notes are on the crystal's structure and ground state.", "In its magnetic order, a distortion shifts atoms by up to 0.01 Å, which is averaged out in the structure that is given."]}, "run_times": {"this_property": ["r²SCAN single point with independent-particle optics (8 atoms, 2,048 k-points, 131 bands, k·p interpolation between the k-points, spin-polarised): 2.4 min on 16 vCPUs (AMD EPYC)."]}}